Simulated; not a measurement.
{"what": "the Si 2p XPS line, atom by atom", "series": ["the Si 2p line in this stack, by the atom's bonds and depth, with typical atoms of the commonest and the most unlike bondings", "the Si 2p line of a film, from that of the Si beside it, by the film", "the Si 2p line of Si in each bonding at an interface, from that of the Si there, by the stack"], "stack": "HfO₂/nitrided SiO₂ on Si(001)", "model": "The clean cell has 291 atoms and is 10.9 × 10.9 Å in the plane. It repeats 16 Å of Si, 6 Å of amorphous SiO₂, 11 Å of amorphous HfO₂ and 6 Å of amorphous SiO₂, with no vacuum. The cell is a periodic stack of 16 Å of Si(001), at its own r²SCAN lattice in the plane, and 11 Å of amorphous HfO₂, of about 9.5 g/cm³, with 6 Å of amorphous SiO₂ between them on each side. Each SiO₂ layer was melted with four N atoms (3.4×10¹⁴ cm⁻²) among its 14 Si, and all ended within about 2 Å of the HfO₂, bonded to both Si and Hf. The band edges are taken as the pure oxides'. The channel's two faces have 24 Si–O and 4 Si–H bonds, and 2 Si–Si between their own atoms. The film has just enough oxygen to close every shell. The learned potentials NEP89 and PET-MAD melted the film and cooled it over about 160 ps, with restraints that kept the faces' chosen bonds, the layers and a small dipole, and kept it from crystallising. It was chosen from several such quenches for a clean gap and a weak field in the channel, in r²SCAN. r²SCAN made and undid 72 defects in it, to let it settle, and relaxed its atoms and its period. A real interface has many local structures, and this is only one model.", "method": "XPS binding energies by ΔSCF in VASP 6.6.1, with plane waves to 420 eV and PAW potentials, in the screened hybrid HSE06, the meta-GGA r²SCAN and the GGA PBEsol, each self-consistent. A binding energy is the total energy with one core electron taken from one atom, less the ground state's, with the atoms held. The valence electrons relax about the hole. The hole is spherical and has no spin, and the other core electrons are frozen, so there are no multiplets, spin–orbit splittings, satellites or widths. The structures were relaxed beforehand in our DFT code's HSE06. The runs have the one k-point (¼, ¼, ¼). The electron leaves the cell, and the hole's periodic images are removed by this study's own solution of Komsa and Pasquarello's model, with the layers' calculated optical permittivities. That leaves a lone hole at its nearest interface, with the thick layer on each side going on for ever, and with any layer of under 8.5 Å between them as it is. No layer has free carriers. The PAW files are H, Hf_sv_GW, N, O and Si_GW. VASP's warning from BRMIX comes once, as a charged cell's run starts from neutral atoms' densities, and is harmless there. Where mixing didn't settle, a run went on by direct minimisation, and any error from FEXCP is that first try's.", "known_errors": "Against measurements, this study's HSE06 values (r²SCAN's at metals) were off on average by 0.32 eV (28.4%) in 55 shifts of atoms at interfaces or defects (with the right sign in 50 of the 51 of 0.3 eV or more), 0.33 eV (12.1%) in 16 shifts between layers (with the right sign in 16 of the 16 of 0.3 eV or more) and 0.42 eV (42% of a typical shift of 1 eV) in 38 lines counted from another element's or from a metal's Fermi level. Our marks are 25% with nine right signs in ten for each of the first two groups, and 0.5 eV for the third. By those, the first misses. Without GeO₂'s values, whose miss led us to change Ge's PAW file, the first group was 0.29 eV (26.6%) off, and the first misses. 49 more measured values have no calculated one. A measured peak's assignment to a bonding is itself often inferred, and some were measured on another shell, as Ga's and Ge's 3d. Of the shifts in the first two groups, Si's 36 were 0.20 eV (10.8%) off. As a test of the frozen core, HSE06's shifts between gas molecules were set against all-electron ΔSCF in PySCF: Si 2p was, on average over 5 shifts, 0.26 eV (12%) too large. In r²SCAN, a cell of twice the area moved six shifts in three clean stacks by up to 0.04 eV (4% of a shift of 1 eV), and a 4 × 4 mesh of k-points by up to 0.01. A shift between two layers includes this model's interface dipole. Its error can only be judged from the band offsets, which have the functional's own error too.", "notes": ["A hole and its periodic images can pull an empty level under the filled ones, and the lowest state then has electrons in that level, which sudden photoemission need not put there. Where that happened or was likely, or the run didn't settle, the value is instead that of the state which direct minimisation reaches from the ground state's orbitals, with no empty bands, of which VASP warns. That is so in PBEsol for Si175, Si170 and Si184."], "conventions": "A shift is positive where the binding energy is higher, and counts from a layer's mean line in the clean stack: Si 2p from that of the Si. A mean line is that of the layer's regular inner atoms, with their mean initial state and the mean screening of up to three of them. A shift's initial-state part is that of the core's Kohn–Sham level in the ground state, and its final-state part is the rest, which comes from how the hole is screened. Each binding energy is calculated as a difference from the same line in a gas, and put on an absolute scale by the measured Si 2p at 107.3 eV in SiH₄ (as given in Ozaki, arXiv:1607.05544, 2016). A shift uses no measured value. The valence edge of Si is its bulk's, at the layer's middle in the clean stack, in each functional's own bands, and a crystal's includes spin–orbit coupling. Its distance from this cell's last filled level is our DFT code's, with r²SCAN's for PBEsol. A measurement from the Fermi level is higher by that level's height over the edge. An IAO charge is an atom's charge in our DFT code's intrinsic atomic orbitals, in HSE06, without the hole. Atoms keep their numbers in the clean stack. A depth counts from the plane that divides two layers, which an interface's own atoms can lie on either side of. Interface 1 is the upper (001) face of Si under SiO₂. Interface 2 is the first interface of SiO₂ with HfO₂. Interface 3 is the second interface of SiO₂ with HfO₂. Interface 4 is the lower (001) face of Si under SiO₂.", "mean_lines": [{"line": "Si 2p", "layer": "Si", "inner_atoms": 61, "of_which_a_hole_counts_in_the_mean": 1, "shift_eV": "the zero", "Si 2p binding energy from the valence edge of Si, eV": {"HSE06": 99.12, "r²SCAN": 99.26, "PBEsol": 99.57}, "standard_deviation_of_their_initial_state_shifts_in_PBEsol_eV": 0.08, "slope_of_the_layer's_initial_state_shifts_along_z_in_PBEsol_eV_per_nm": -0.06, "part of the line that is screening by the other layers, in the continuum model, eV": 0.03}, {"line": "Si 2p", "layer": "amorphous SiO₂ between interfaces 1 and 2", "inner_atoms": 7, "of_which_a_hole_counts_in_the_mean": 3, "shift_eV": {"HSE06": 3.66, "r²SCAN": 3.75, "PBEsol": 3.36}, "Si 2p binding energy from the valence edge of Si, eV": {"HSE06": 102.78, "r²SCAN": 103.01, "PBEsol": 102.93}, "standard_deviation_of_their_initial_state_shifts_in_PBEsol_eV": 0.27, "slope_of_the_layer's_initial_state_shifts_along_z_in_PBEsol_eV_per_nm": -0.08, "part of the line that is screening by the other layers, in the continuum model, eV": -0.56}, {"line": "Si 2p", "layer": "amorphous SiO₂ between interfaces 3 and 4", "inner_atoms": 9, "of_which_a_hole_counts_in_the_mean": 3, "shift_eV": {"HSE06": 3.77, "r²SCAN": 3.86, "PBEsol": 3.47}, "Si 2p binding energy from the valence edge of Si, eV": {"HSE06": 102.89, "r²SCAN": 103.12, "PBEsol": 103.05}, "standard_deviation_of_their_initial_state_shifts_in_PBEsol_eV": 0.35, "slope_of_the_layer's_initial_state_shifts_along_z_in_PBEsol_eV_per_nm": 0.25, "part of the line that is screening by the other layers, in the continuum model, eV": -0.54}], "atoms_with_a_hole": [{"atom": "Si81", "place": "1.6 Å into the Si from interface 1", "bonds_angstrom": {"Si90": 2.352, "Si76": 2.395, "Si91": 2.395, "Si73": 2.404}, "iao_charge": -0.15, "Si 2p shift, eV": {"HSE06": -0.04, "r²SCAN": -0.04, "PBEsol": -0.04}, "parts_of_PBEsol's_shift_eV": {"initial_state": -0.12, "final_state": 0.08}}, {"atom": "Si96", "place": "1.0 Å into the Si from interface 1", "bonds_angstrom": {"H107": 1.468, "Si87": 2.268, "Si88": 2.307, "Si95": 2.315}, "iao_charge": 0.09, "Si 2p shift, eV": {"HSE06": -0.3, "r²SCAN": -0.28, "PBEsol": -0.31}, "parts_of_PBEsol's_shift_eV": {"initial_state": -0.52, "final_state": 0.21}}, {"atom": "Si94", "place": "0.5 Å into the Si from interface 1", "bonds_angstrom": {"O98": 1.611, "O105": 1.63, "Si85": 2.331, "Si86": 2.338}, "iao_charge": 1.09, "Si 2p shift, eV": {"HSE06": 1.6, "r²SCAN": 1.65, "PBEsol": 1.46}, "parts_of_PBEsol's_shift_eV": {"initial_state": 0.74, "final_state": 0.72}}, {"atom": "Si90", "place": "0.4 Å into the Si from interface 1", "bonds_angstrom": {"H101": 1.479, "O97": 1.657, "Si81": 2.352, "Si82": 2.357}, "iao_charge": 0.7, "Si 2p shift, eV": {"HSE06": 1.06, "r²SCAN": 1.11, "PBEsol": 0.96}, "parts_of_PBEsol's_shift_eV": {"initial_state": 0.36, "final_state": 0.6}}, {"atom": "Si95", "place": "0.4 Å into the Si from interface 1", "bonds_angstrom": {"O106": 1.721, "Si96": 2.315, "Si85": 2.421, "Si84": 2.531}, "iao_charge": 0.57, "Si 2p shift, eV": {"HSE06": 1.21, "r²SCAN": 1.17, "PBEsol": 1.02}, "parts_of_PBEsol's_shift_eV": {"initial_state": 0.97, "final_state": 0.05}}, {"atom": "Si237", "place": "2.0 Å into the amorphous SiO₂ from interface 1", "bonds_angstrom": {"O100": 1.609, "O164": 1.616, "O193": 1.625, "O161": 1.648}, "iao_charge": 1.84, "Si 2p shift, eV": {"HSE06": 4.01, "r²SCAN": 4.11, "PBEsol": 3.71}, "parts_of_PBEsol's_shift_eV": {"initial_state": 1.77, "final_state": 1.94}}, {"atom": "Si122", "place": "2.2 Å into the amorphous SiO₂ from interface 1", "bonds_angstrom": {"O195": 1.608, "O103": 1.628, "O174": 1.632, "N280": 1.669}, "iao_charge": 1.72, "Si 2p shift, eV": {"HSE06": 2.51, "r²SCAN": 2.61, "PBEsol": 2.29}, "parts_of_PBEsol's_shift_eV": {"initial_state": 0.55, "final_state": 1.74}}, {"atom": "Si267", "place": "2.7 Å into the amorphous SiO₂ from interface 1", "bonds_angstrom": {"O102": 1.625, "O195": 1.63, "O171": 1.631, "O209": 1.661}, "iao_charge": 1.79, "Si 2p shift, eV": {"HSE06": 3.41, "r²SCAN": 3.5, "PBEsol": 3.12}, "parts_of_PBEsol's_shift_eV": {"initial_state": 1.29, "final_state": 1.83}}, {"atom": "Si212", "place": "1.9 Å into the amorphous SiO₂ from interface 2", "bonds_angstrom": {"O217": 1.595, "O209": 1.634, "O132": 1.644, "O286": 1.674}, "iao_charge": 1.77, "Si 2p shift, eV": {"HSE06": 3.63, "r²SCAN": 3.71, "PBEsol": 3.33}, "parts_of_PBEsol's_shift_eV": {"initial_state": 1.37, "final_state": 1.96}}, {"atom": "Si125", "place": "1.5 Å into the amorphous SiO₂ from interface 2", "bonds_angstrom": {"O244": 1.62, "N254": 1.667, "O208": 1.68, "N181": 1.715}, "iao_charge": 1.61, "Si 2p shift, eV": {"HSE06": 2.64, "r²SCAN": 2.71, "PBEsol": 2.4}, "parts_of_PBEsol's_shift_eV": {"initial_state": 0.74, "final_state": 1.66}}, {"atom": "Si175", "place": "0.3 Å into the amorphous HfO₂ from interface 3", "bonds_angstrom": {"N163": 1.699, "N153": 1.704, "O191": 1.718, "N127": 1.739}, "iao_charge": 1.5, "Si 2p shift, eV": {"HSE06": 1.99, "r²SCAN": 2.06, "PBEsol": 1.81}, "parts_of_PBEsol's_shift_eV": {"initial_state": 0.33, "final_state": 1.48}}, {"atom": "Si170", "place": "at interface 3", "bonds_angstrom": {"O276": 1.622, "O185": 1.643, "N127": 1.673, "O182": 1.688}, "iao_charge": 1.67, "Si 2p shift, eV": {"HSE06": 3.25, "r²SCAN": 3.31, "PBEsol": 2.96}, "parts_of_PBEsol's_shift_eV": {"initial_state": 1.19, "final_state": 1.77}}, {"atom": "Si184", "place": "1.1 Å into the amorphous SiO₂ from interface 3", "bonds_angstrom": {"O187": 1.639, "N153": 1.684, "N159": 1.686, "O182": 1.752}, "iao_charge": 1.6, "Si 2p shift, eV": {"HSE06": 3.0, "r²SCAN": 3.06, "PBEsol": 2.74}, "parts_of_PBEsol's_shift_eV": {"initial_state": 1.15, "final_state": 1.59}}, {"atom": "Si136", "place": "2.4 Å into the amorphous SiO₂ from interface 3", "bonds_angstrom": {"O266": 1.604, "O283": 1.61, "O281": 1.619, "O124": 1.635}, "iao_charge": 1.8, "Si 2p shift, eV": {"HSE06": 3.4, "r²SCAN": 3.5, "PBEsol": 3.15}, "parts_of_PBEsol's_shift_eV": {"initial_state": 1.08, "final_state": 2.07}}, {"atom": "Si264", "place": "2.9 Å into the amorphous SiO₂ from interface 3", "bonds_angstrom": {"O168": 1.579, "O141": 1.597, "O165": 1.638, "O206": 1.651}, "iao_charge": 1.79, "Si 2p shift, eV": {"HSE06": 4.2, "r²SCAN": 4.27, "PBEsol": 3.86}, "parts_of_PBEsol's_shift_eV": {"initial_state": 1.88, "final_state": 1.98}}, {"atom": "Si275", "place": "1.6 Å into the amorphous SiO₂ from interface 4", "bonds_angstrom": {"O112": 1.602, "O124": 1.613, "O117": 1.614, "O289": 1.622}, "iao_charge": 1.83, "Si 2p shift, eV": {"HSE06": 3.67, "r²SCAN": 3.77, "PBEsol": 3.38}, "parts_of_PBEsol's_shift_eV": {"initial_state": 1.49, "final_state": 1.89}}, {"atom": "Si4", "place": "0.5 Å into the Si from interface 4", "bonds_angstrom": {"H114": 1.477, "Si15": 2.363, "Si10": 2.366, "Si5": 2.407}, "iao_charge": 0.08, "Si 2p shift, eV": {"HSE06": 0.19, "r²SCAN": 0.19, "PBEsol": 0.13}, "parts_of_PBEsol's_shift_eV": {"initial_state": -0.07, "final_state": 0.2}}, {"atom": "Si45", "place": "7.1 Å into the Si from interface 4", "bonds_angstrom": {"Si53": 2.349, "Si34": 2.352, "Si37": 2.357, "Si50": 2.364}, "iao_charge": 0.0, "Si 2p shift, eV": {"HSE06": 0.0, "r²SCAN": 0.0, "PBEsol": 0.0}, "parts_of_PBEsol's_shift_eV": {"initial_state": 0.0, "final_state": 0.0}}], "agreement_of_the_functionals_on_those_shifts": {"margin": 0.1, "all methods": {"on_each_atom's_sign": {"agree": 16, "disagree": 0, "too_close_to_tell": 2}, "on_each_pair's_order": {"agree": 148, "disagree": 0, "too_close_to_tell": 5}}, "r²SCAN against HSE06": {"on_each_atom's_sign": {"agree": 16, "disagree": 0, "too_close_to_tell": 2}, "on_each_pair's_order": {"agree": 148, "disagree": 0, "too_close_to_tell": 5}, "mean_difference": 0.0544, "mean_absolute_difference_as_percent_of_the_mean_size": 2.6, "mean_absolute_difference_in_changes_between_atoms_as_percent_of_their_mean_size": 2.7}, "PBEsol against HSE06": {"on_each_atom's_sign": {"agree": 16, "disagree": 0, "too_close_to_tell": 2}, "on_each_pair's_order": {"agree": 149, "disagree": 0, "too_close_to_tell": 4}, "mean_difference": -0.192, "mean_absolute_difference_as_percent_of_the_mean_size": 8.6, "mean_absolute_difference_in_changes_between_atoms_as_percent_of_their_mean_size": 7.4}}, "PBEsol's initial-state shifts of all the Si atoms, with no hole": [{"layer": "Si", "bonded_to": "two Si, one H and one O", "atoms": 2, "mean_eV": 0.43, "range_eV": [0.36, 0.5]}, {"layer": "Si", "bonded_to": "three Si and one H", "atoms": 2, "mean_eV": -0.3, "range_eV": [-0.52, -0.07]}, {"layer": "Si", "bonded_to": "two O and two Si", "atoms": 10, "mean_eV": 0.89, "range_eV": [0.53, 1.19]}, {"layer": "Si", "bonded_to": "three Si and one O", "atoms": 2, "mean_eV": 0.95, "range_eV": [0.93, 0.97]}, {"layer": "Si", "bonded_to": "four Si", "atoms": 80, "mean_eV": -0.04, "range_eV": [-0.62, 0.29]}, {"layer": "amorphous SiO₂ between interfaces 1 and 2", "bonded_to": "two N and two O", "atoms": 2, "mean_eV": 0.4, "range_eV": [0.06, 0.74]}, {"layer": "amorphous SiO₂ between interfaces 1 and 2", "bonded_to": "three O and one N", "atoms": 2, "mean_eV": 0.97, "range_eV": [0.55, 1.38]}, {"layer": "amorphous SiO₂ between interfaces 1 and 2", "bonded_to": "four O", "atoms": 10, "mean_eV": 1.52, "range_eV": [0.98, 2.04]}, {"layer": "amorphous SiO₂ between interfaces 3 and 4", "bonded_to": "three N and one O", "atoms": 1, "mean_eV": 0.33}, {"layer": "amorphous SiO₂ between interfaces 3 and 4", "bonded_to": "two N and two O", "atoms": 1, "mean_eV": 1.15}, {"layer": "amorphous SiO₂ between interfaces 3 and 4", "bonded_to": "three O and one N", "atoms": 1, "mean_eV": 1.19}, {"layer": "amorphous SiO₂ between interfaces 3 and 4", "bonded_to": "four O", "atoms": 11, "mean_eV": 1.44, "range_eV": [0.92, 1.98]}], "median minutes for one hole on 32 CPUs, with each functional starting from the last one's orbitals": {"PBEsol": 7.6, "r²SCAN": 8.7, "HSE06": 49.9}, "run_times": ["single points of the ground state in VASP, in PBEsol, then r²SCAN, then HSE06 (291 atoms): 6,406 s on 32 vCPUs (AMD EPYC).", "single points with a core hole in VASP, in PBEsol, then r²SCAN, then HSE06, 18 runs (291 atoms): 2,857 to 6,717 s each on 32 vCPUs (AMD EPYC, Intel Xeon).", "single points with a core hole and no empty bands in VASP, from PBEsol's ground state, in PBEsol, 3 runs (291 atoms): 533 to 787 s each on 32 vCPUs (AMD EPYC, Intel Xeon)."]}